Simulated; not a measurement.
{"formula": "NpSn2S4", "space_group": "Cmmm", "property": "Bader charges", "method": {"name": "r²SCAN+rVV10, with Bader's analysis of the density", "program": "our DFT code", "known_error": "In our tests on over 100 crystals, our DFT code's and VASP's mean charges of an element differed by 0.01 e in the median, and by about 0.3 e at most, in perchlorates, where our DFT code's match a calculation with all the electrons."}, "notes": ["A Bader charge is not an oxidation state: in a salt it's usually smaller, and in an alloy it also counts how the atoms share the space.", "Our own script averages the atoms' charges, and gives any maximum of the density on a bond between two like atoms of a non-metal or metalloid to those atoms.", "Electrons between the atoms, as in an electride, count as an atom's unless the density has a maximum there.", "The values leave out spin–orbit coupling.", "The remaining notes are on the crystal's structure and ground state.", "A partly filled 5f shell has several states in r²SCAN, and a calculation can end in one that is up to 0.1 eV per atom above the lowest, with another gap and another ranking of the magnetic orders.", "The ground state's moments on neptunium are the spins alone, without the orbital moments that spin–orbit coupling brings. The real moments on neptunium, and their order, may be quite different, or they may vanish.", "r²SCAN puts the filled 5f levels of neptunium too high and the empty ones too low, which can close a gap.", "r²SCAN+rVV10 can give a metal moments that are too large, or that the real one lacks, and can choose the wrong order."], "caution": "The crystal's structure or ground state is in some doubt; see the notes after the results.", "values": {"mean_charges_e": {"Np": 2.01, "Sn": 1.09, "S": -1.05}, "mean_basin_volumes_Å3": {"Np": 19.2, "Sn": 22.5, "S": 30.5}}, "structure": {"cell": {"a": 8.136, "b": 11.488, "c": 4.061}, "sites": [["Np", "2a", 0, 0, 0], ["Sn", "4f", 0.25, 0.25, 0.5], ["S", "4h", 0.2222, 0, 0.5], ["S", "4i", 0, 0.2352, 0]], "relaxed_in": "r²SCAN+rVV10", "starting_structure": "a calculated one from the Alexandria database"}, "ground_state": {"method": "r²SCAN+rVV10", "program": "our DFT code", "energy_above_hull_meV_per_atom": 112, "magnetic_order": "antiferromagnetic", "kind_of_order_is_decided_in_this_method": false}, "notes_on_the_results": {"notes": ["The remaining notes are on the crystal's structure and ground state.", "The ground state's bands, in r²SCAN+rVV10, touch or overlap only slightly, and that functional can close a real gap.", "Its orders lie further apart than couplings of spins could put them, mostly by their fillings of the 5f orbitals, so the order is in doubt."]}, "run_times": {"this_property": ["Our DFT code, r²SCAN+rVV10 single point with Bader charges (14 atoms, 216 k-points, spin-polarised): 66 s on 16 vCPUs (Intel Xeon)."]}}